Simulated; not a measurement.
{"formula": "C12H18O5", "space_group": "Pc", "property": "relaxed structure and formation energy", "method": {"name": "r²SCAN+rVV10", "program": "dft", "known_error": "On molecular and organic crystals with hydrogen in our tests, none with a Hubbard U, it put 14 formation energies 0.1 eV per atom below their measured enthalpies, and made volumes 5% too small, on average. Its competing phases and elements may have used any of our builds. Put on one zero, their energies agreed within 0.13 meV per atom in nine of ten, but about one magnetic run in fifty ended in another state."}, "notes": ["The hull is built from a list of measured and predicted phases of these elements, in the same method. Most of those were relaxed by a learned potential and then loosely by DFT, which in a few left the potential's cell as it was.", "The formation energy leaves out zero-point energy, which matters with so much hydrogen.", "The cohesive energy is relative to free atoms, and not to free molecules.", "An organic compound can lie far above the hull and still keep, since its bonds change only over high barriers.", "The groups are judged by their atoms' distances, and leave out bonds to metals.", "A label such as C1 counts that element's sites, in the structure's order.", "The formation energy is relative to graphite, H₂ molecules and O₂ molecules.", "Our list of phases has no other structure of this formula, so none was compared.", "In a crystal of molecules, the gap in r²SCAN+rVV10 was typically 35 to 45% narrower than by G₀W₀ in our tests."], "values": {"formation_energy_eV_per_atom": -0.361, "energy_above_hull_meV_per_atom": 170, "cohesive_energy_eV_per_atom": 4.61, "band_gap_eV": 3.37, "gap_is_direct": true, "least_direct_gap_eV": 3.37, "density_g_per_cm3": 1.4, "volume_Å3_per_atom": 8.21, "magnetic_order": "none", "covalent_groups_of_non_metals_per_formula_unit": {"C12H18O5": 1}, "dimensions_of_bonding": 0, "is_polar": true, "nearest_neighbours_Å": {"H–O": 0.99, "C–H": 1.09, "C–O": 1.21, "C–C": 1.49}, "neighbours": {"C1": "4 C (3 at 1.53 and 1 at 1.54 Å)", "C2": "1 H at 1.09 Å and 3 C (1 at 1.51, 1 at 1.53 and 1 at 1.55 Å)", "C3": "2 H at 1.09 Å (108° apart), 1 O at 1.42 Å and 1 C at 1.53 Å (O–C–C 110°)", "C4": "2 O at 1.40 and 1.43 Å and 2 C at 1.52 and 1.55 Å", "C5, C10 and C11": "1 O at 1.21 to 1.23 Å and 2 C at 1.49 to 1.54 Å", "C6, C7, C8 and C9": "3 H at 1.09 to 1.10 Å and 1 C at 1.49 to 1.52 Å", "C12": "2 H at 1.09 Å (107° apart) and 2 C at 1.53 Å (C–C–C 112°)", "H1, H2, H3, H4, H5, H6, H7, H8, H9, H10, H11, H12, H13, H14, H16, H17 and H18": "1 C at 1.09 to 1.10 Å", "H15": "1 O at 0.99 Å, facing 1 O at 1.73 Å (O–H···O 170°)", "O1": "2 C at 1.42 and 1.43 Å (114° apart)", "O2, O3 and O5": "1 C at 1.21 to 1.23 Å", "O4": "1 H at 0.99 Å and 1 C at 1.40 Å"}, "lowest_mixture_of_other_formulas": [{"formula": "H2O", "space_group": "R-3", "share_of_atoms": 0.429, "formation_energy_eV_per_atom": -1.067, "structure_is_from": "the Materials Project"}, {"formula": "CH4", "space_group": "I-43m", "share_of_atoms": 0.286, "formation_energy_eV_per_atom": -0.258, "structure_is_from": "the Materials Project"}, {"formula": "C", "share_of_atoms": 0.286}], "energy_above_that_mixture_meV_per_atom": 170}, "structure": {"cell": {"a": 7.461, "b": 8.57, "c": 11.672, "beta": 129.67}, "sites": [["C", "2a", 0, 0.0088, 0], ["C", "2a", 0.0107, 0.2665, 0.1116], ["C", "2a", 0.0318, 0.1056, 0.904], ["C", "2a", 0.0604, 0.3475, 0.0154], ["C", "2a", 0.2379, 0.0553, 0.6346], ["C", "2a", 0.232, 0.4809, 0.097], ["C", "2a", 0.3833, 0.1307, 0.6024], ["C", "2a", 0.6218, 0.3865, 0.0255], ["C", "2a", 0.7598, 0.2253, 0.4786], ["C", "2a", 0.8442, 0.1327, 0.4122], ["C", "2a", 0.8808, 0.3773, 0.1366], ["C", "2a", 0.8853, 0.1103, 0.0456], ["H", "2a", 0.1218, 0.0424, 0.8732], ["H", "2a", 0.1811, 0.2474, 0.2202], ["H", "2a", 0.1728, 0.4363, 0.6375], ["H", "2a", 0.2457, 0.4608, 0.52], ["H", "2a", 0.2764, 0.187, 0.4933], ["H", "2a", 0.4035, 0.4373, 0.1914], ["H", "2a", 0.484, 0.0386, 0.6012], ["H", "2a", 0.5033, 0.2143, 0.6896], ["H", "2a", 0.5478, 0.2912, 0.0459], ["H", "2a", 0.5581, 0.3745, 0.9121], ["H", "2a", 0.5625, 0.4958, 0.0388], ["H", "2a", 0.6032, 0.1683, 0.4483], ["H", "2a", 0.7154, 0.3427, 0.4323], ["H", "2a", 0.7039, 0.1292, 0.9471], ["H", "2a", 0.8828, 0.4494, 0.8237], ["H", "2a", 0.8611, 0.1406, 0.802], ["H", "2a", 0.8843, 0.05, 0.1275], ["H", "2a", 0.8874, 0.2292, 0.6001], ["O", "2a", 0.1704, 0.2387, 0.9852], ["O", "2a", 0.3043, 0.0451, 0.7602], ["O", "2a", 0.7904, 0.1662, 0.2927], ["O", "2a", 0.8471, 0.3972, 0.8824], ["O", "2a", 0.9934, 0.4592, 0.2486]], "relaxed_in": "r²SCAN+rVV10", "before_relaxation": {"source": "a measured one from the Crystallography Open Database", "space_group": "Pc", "cell": {"a": 7.598, "b": 8.813, "c": 11.779, "beta": 128.9}, "sites": [["C", "2a", 0, 0.0146, 0], ["C", "2a", 0.0101, 0.2639, 0.1119], ["C", "2a", 0.0321, 0.1103, 0.9059], ["C", "2a", 0.0628, 0.3449, 0.0191], ["C", "2a", 0.2312, 0.0486, 0.6329], ["C", "2a", 0.2323, 0.4725, 0.101], ["C", "2a", 0.3721, 0.1266, 0.6006], ["C", "2a", 0.6317, 0.3831, 0.0319], ["C", "2a", 0.7678, 0.2183, 0.478], ["C", "2a", 0.8472, 0.1231, 0.4121], ["C", "2a", 0.8841, 0.3718, 0.1399], ["C", "2a", 0.8864, 0.113, 0.0453], ["H", "2a", 0.1057, 0.0486, 0.876], ["H", "2a", 0.1584, 0.2403, 0.2087], ["H", "2a", 0.1753, 0.4538, 0.6333], ["H", "2a", 0.2544, 0.4772, 0.5366], ["H", "2a", 0.2725, 0.1782, 0.5061], ["H", "2a", 0.3767, 0.4312, 0.1861], ["H", "2a", 0.4639, 0.0511, 0.5977], ["H", "2a", 0.4716, 0.2012, 0.6772], ["H", "2a", 0.5641, 0.2993, 0.0475], ["H", "2a", 0.583, 0.3772, 0.9328], ["H", "2a", 0.5829, 0.48, 0.0448], ["H", "2a", 0.6375, 0.1693, 0.4613], ["H", "2a", 0.7237, 0.3189, 0.4326], ["H", "2a", 0.7279, 0.1332, 0.9588], ["H", "2a", 0.8804, 0.4439, 0.8393], ["H", "2a", 0.8831, 0.1441, 0.8168], ["H", "2a", 0.8843, 0.0569, 0.1173], ["H", "2a", 0.8903, 0.2286, 0.5831], ["O", "2a", 0.1688, 0.239, 0.9867], ["O", "2a", 0.2963, 0.037, 0.7557], ["O", "2a", 0.7918, 0.1508, 0.2932], ["O", "2a", 0.856, 0.3966, 0.8901], ["O", "2a", 0.9927, 0.4477, 0.2509]]}}, "measured": ["Measured at 120 K: a = 7.598 Å, b = 8.813 Å, c = 11.779 Å and β = 128.90° (Burton et al., Acta Crystallographica E, 2007; COD 2213147). The relaxed volume is 6.4% smaller. In the measured cell, the relaxed fractional coordinates put every atom but H within 0.14 Å of its measured place, and every H within 0.23 Å. A measured place of H is often rough, above all where it was found with X-rays, which hardly see H and put it too near the atom that it is bonded to."], "notes_on_the_results": {"notes": ["DFT reaches this structure both by itself and after a learned potential has taken the relaxation's first steps. No distortion of lower symmetry was looked for, except any that an order of spins or orbitals brings, so the crystal may be unstable against one.", "Its volume ends 6% smaller than in the measured structure from which it began. The calculation leaves out thermal and zero-point expansion.", "The strongest bonds, judged by their lengths, form separate C₁₂H₁₈O₅ groups, and the shortest contact between those is H–O at 1.73 Å. Between atoms other than H it is O–O at 2.71 Å.", "No moments survive from a start with parallel spins.", "The band gap is direct, at Γ."]}, "run_times": {"relaxation_and_ground_state": ["The learned potential PET-MAD, first guess at the structure, which DFT may not use (70 atoms): 77 s on 4 vCPUs (AMD EPYC).", "r²SCAN+rVV10 single point, 2 runs (70 atoms, 3×3×3 k-mesh, spin-polarised): 30 to 49 s each on 16 vCPUs (Intel Xeon).", "r²SCAN+rVV10 relaxation, 3 runs (70 atoms): from 29 s (12 k-points, 10 steps) to 65 s (3×3×3 k-mesh, 13 steps) on 16 vCPUs (Intel Xeon), summing to 2.5 min.", "r²SCAN+rVV10 single point with band energies, 2 runs (70 atoms, 3×3×3 k-mesh): 34 s (bands at 5 k-points) and 53 s (bands at 50 k-points) on 16 vCPUs (Intel Xeon).", "Together these used 89 vCPU-minutes."]}}